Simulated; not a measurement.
{"formula": "Pu", "space_group": "Fm-3m", "property": "magnetic ground state among collinear orders", "method": {"name": "r²SCAN", "program": "dft", "known_error": "On compounds of Ce, Yb and the actinides in our tests, it told rightly whether a magnet has a net moment or is an antiferromagnet in 29 of 41, and gave moments to 30 of 43 that have no magnetic order."}, "notes": ["The moments are spins alone, and a site's is that within a sphere whose radius is about 0.4 of its atom's shortest bond.", "The values with spin–orbit coupling rest on a further run, with no atom moved and the spins started along c. All the others leave it out. A small change in an actinide's spin doesn't show that the coupling matters little.", "A real form can lie above another if it is made at high pressure or temperature. DFT can also misrank two forms, as r²SCAN puts rutile above anatase, and hcp Co above bcc.", "A partly filled 5f shell has several states in r²SCAN, and a calculation can end in one that is up to 0.1 eV per atom above the lowest, with another gap and another ranking of the magnetic orders. In our tests, r²SCAN's volumes for metals with moments on plutonium ran from 6% too small to 10% too large.", "The moments on plutonium are the spins alone, without the orbital moment, which opposes the spin and is usually as large or larger. The real moments on plutonium, and their order, may be quite different, and in many such metals they vanish. With five 5f electrons plutonium's real moment is about 1 μB at most, and with six it is zero, so a larger spin here doesn't mean a larger real moment.", "The fillings of the 5f orbitals in these states weren't compared, so some of the difference between them may not be a coupling of the spins.", "DFT can miss strong correlation in the 5f bands of plutonium, so the real states at the Fermi level may be quite different.", "r²SCAN can give a metal moments that are too large, or that the real one lacks, and can choose the wrong order."], "caution": "Some of these results are doubtful; see the notes after them.", "values": {"magnetic_order": "antiferromagnetic", "kind_of_order_is_decided_in_this_method": true, "net_moment_μB_per_formula_unit": 0.0, "site_moments_μB": {"Pu": [4.83, -4.83]}, "with_spin_orbit": {"sizes_of_spin_moments_μB": {"Pu": 4.55}}, "without_it_on_the_same_k_points": {"sizes_of_spin_moments_μB": {"Pu": 4.83}}, "list_of_orders": [{"order": "the ground state's order (spins opposed in 2/3 of the Pu–Pu pairs at 3.23 Å and none at 4.57 Å)", "energy_meV_per_magnetic_atom": -249}, {"order": "spins opposed in half of the Pu–Pu pairs at 3.23 Å and all at 4.57 Å", "energy_meV_per_magnetic_atom": -235}, {"order": "spins opposed in 2/3 of the Pu–Pu pairs at 3.23 Å and 1/3 at 4.57 Å", "energy_meV_per_magnetic_atom": -231}, {"order": "parallel spins", "energy_meV_per_magnetic_atom": 0}]}, "structure": {"cell": {"a": 4.566}, "sites": [["Pu", "4a", 0, 0, 0]], "relaxed_in": "r²SCAN", "starting_structure": "a measured one from the Crystallography Open Database"}, "ground_state": {"method": "r²SCAN", "program": "dft", "energy_above_hull_meV_per_atom": 25}, "notes_on_the_results": {"notes": ["By their coarse meshes of k-points, the list's energies can be several meV off.", "The crystal lies 25 meV per atom above another structure of this formula, one from the Materials Project in space group C2/m.", "Spins are opposed in 2/3 of the Pu–Pu pairs at 3.23 Å and in none at 4.57 Å. The spins form alternating (100) layers, 2.3 Å apart.", "This is the lowest state found from ten collinear starts. The list's distances and energies, per Pu, are from rougher runs with fewer k-points, on one structure close to the final one. With the two compared states relaxed and with the full k-points, this state lies 120 meV per Pu below parallel spins.", "In its magnetic order, a distortion strains the crystal by up to 2.1%, which is averaged out in the structure that is given.", "Spin–orbit coupling takes the ground state's density of states at the Fermi level from 2.32 to 2.80 per eV per atom. So large a change may come from a sharp peak, and is then unreliable."]}}